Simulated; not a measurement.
{"formula": "CaO2", "space_group": "I4/mmm", "property": "band gap's change with temperature", "method": {"name": "the non-adiabatic theory of Allen, Heine and Cardona, with r²SCAN's electrons and harmonic phonons from displaced atoms in a supercell", "program": "VASP 6.6.1, with our DFT code for the Born charges and the electronic permittivity; phonopy 4.13.0 to test the phonons; and our own scripts for the force constants", "known_error": "In our tests on tetrahedral group IV, III–V and II–VI semiconductors, 12 slopes near 300 K were typically 12% off measurement, mostly too gentle, and 15 zero-point shifts 40% off (most against the values in Miglio et al., arXiv:2011.12765), mostly too large in size, but other crystals may err far more: in LiH the method missed nearly all of the gap's measured fall from 0 to 300 K."}, "notes": ["The remaining notes are on the crystal's structure and ground state.", "A real form can lie above another if it is made at high pressure or temperature. DFT can also misrank two forms, as r²SCAN puts rutile above anatase, and hcp Co above bcc.", "The gap in r²SCAN is typically 20 to 30% too narrow, by our tests."], "structure": {"cell": {"a": 3.268, "c": 6.734}, "sites": [["Ca", "2a", 0, 0, 0], ["O", "4e", 0, 0, 0.389]], "relaxed_in": "r²SCAN", "starting_structure": "a calculated one from the Materials Project"}, "values": {"slope_at_300_K_meV_per_K": null, "zero_point_shift_meV": null, "shift_at_300_K_meV": null}, "ground_state": {"method": "r²SCAN", "program": "our DFT code", "energy_above_hull_meV_per_atom": 80, "band_gap_eV": 3.63, "magnetic_order": "none"}, "notes_on_the_results": {"notes": ["No shift is given. In r²SCAN it has an imaginary phonon, of 16i meV, away from Γ, so there are no harmonic vibrations to average over. Anharmonicity, which is left out, may still hold a warm crystal in this structure.", "The remaining notes are on the crystal's structure and ground state.", "The crystal lies 80 meV per atom above another structure of this formula, one from OQMD in space group C2/c."]}, "run_times": {"this_property": ["Our DFT code, r²SCAN single point (3 atoms, 245 k-points): 2 s on 4 vCPUs (AMD EPYC).", "Our DFT code, r²SCAN DFPT permittivity and Born charges with their ground state (3 atoms, 245 k-points): 9 s on 4 vCPUs (AMD EPYC).", "The learned potential PET-OMAD, relaxation, and quasi-harmonic phonons in supercells (3-atom unit cell): 69 s on 4 vCPUs (AMD EPYC).", "The learned potential PET-MAD, relaxation, and quasi-harmonic phonons in supercells (3-atom unit cell): 1.7 min on 4 vCPUs (AMD EPYC)."]}}